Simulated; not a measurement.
{"formula": "La2NiGa6", "space_group": "Fm-3m", "property": "electric field gradients and quadrupole couplings", "method": {"name": "r²SCAN", "program": "dft", "known_error": "In our tests on 74 crystals, 83 quadrupole couplings of various elements lay typically 10% from the measured ones, and within 25% four times in five, though small ones can be far off."}, "notes": ["The gradients are for atoms at rest. Vzz is the tensor's principal value of largest size. A coupling is the size of eQVzz/h, for the isotope's tabulated quadrupole moment Q (Stone, IAEA, INDC(NDS)-0833, 2021)."], "values": {"sites": {"La": {"Vzz_1e21_V_per_m2": 0.0}, "Ni": {"Vzz_1e21_V_per_m2": 0.0}, "Ga": {"Vzz_1e21_V_per_m2": 0.44, "asymmetry": 0.0, "Vzz_axis": "along ⟨100⟩ (towards a neighbouring Ni)", "isotope": "69Ga", "quadrupole_coupling_size_MHz": 1.82, "highest_NQR_line_MHz": 0.912}}}, "structure": {"cell": {"a": 8.909}, "sites": [["La", "8c", 0.25, 0.25, 0.25], ["Ni", "4a", 0, 0, 0], ["Ga", "24e", 0.2812, 0, 0]], "relaxed_in": "r²SCAN", "starting_structure": "a guess, made by putting other elements into a known structure and scaling its cell"}, "ground_state": {"method": "r²SCAN", "program": "dft", "energy_above_hull_meV_per_atom": 75, "magnetic_order": "none"}, "notes_on_the_results": {"notes": ["Among the atoms of Ga, Vzz lies along 3 different directions.", "By Löwdin's projections, Ga's p orbital along the axis of Vzz holds 0.70 electrons, and the two across it 0.69 each on average. These counts move charge from anions to cations, so they compare only between sites with like neighbours, and to about 0.03 electron. In our tests an imbalance of under 0.2 electron followed the gradient poorly."]}, "run_times": {"this_property": ["r²SCAN single point with electric field gradients, 2 runs (9 atoms): 14 s (10×10×10 k-mesh) and 22 s (13×13×13 k-mesh) on 4 vCPUs (AMD EPYC).", "r²SCAN single point (9 atoms, 8×8×8 k-mesh): 13 s on 4 vCPUs (AMD EPYC).", "Together these used 3.3 vCPU-minutes."]}}